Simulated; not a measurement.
{"formula": "ZrSe3", "space_group": "P2_1/m", "property": "relaxed structure and ground state", "method": {"name": "r²SCAN+D4", "program": "dft", "in_general": "The crystal is relaxed with density functional theory in a plane-wave PAW code, using r²SCAN+D4, with spin. That is r²SCAN, a meta-GGA functional, with the D4 correction for dispersion forces. DFT starts from a learned potential's guess (PET-MAD or PET-OMat) where that lies near the starting structure, and from the starting structure too where the guess goes far. A few collinear magnetic orders are tried wherever a moment survives, and the relaxation keeps the starting symmetry unless such an order lowers it. All this is at 0 K, for perfectly ordered crystals, without zero-point energy, spin–orbit coupling or a Hubbard U. D4 adds an attraction between pairs of atoms, whose strength goes by their elements, their numbers of neighbours and their estimated charges, and a term for triples. For many elements the pairs' strength can change abruptly with the number of neighbours, which put steps of up to 40 meV per atom in the energies of their measured crystals as we scaled the cells. Such steps turned up with Be, Na, Mg, K, Ca, Cr, Mn, Fe, Co, Ni, Rb, Sr, Tc, Ru, Pd, In, Sn, Cs, Ba, Eu, Re, Os, Tl and Pb, though seldom with some of them. Smaller ones, of up to about 7 meV per atom, also turned up with some of the other elements, most often Mo and W."}, "values": {"volume_Å3_per_atom": 24.36, "density_g_per_cm3": 5.59, "formation_energy_eV_per_atom": -1.243, "band_gap_eV": 0.7, "least_direct_gap_eV": 0.98, "magnetic_order": "none"}, "structure": {"cell": {"a": 5.451, "b": 3.768, "c": 9.57, "beta": 97.51}, "sites": [["Zr", "2e", 0.2147, 0.25, 0.3447], ["Se", "2e", 0.0424, 0.25, 0.8247], ["Se", "2e", 0.6134, 0.25, 0.8294], ["Se", "2e", 0.7373, 0.25, 0.4463]], "relaxed_in": "r²SCAN+D4", "starting_structure": "a measured one from the Crystallography Open Database", "before_relaxation": {"space_group": "P2_1/m", "cell": {"a": 5.41, "b": 3.77, "c": 9.45, "beta": 97.5}, "sites": [["Zr", "2e", 0.215, 0.25, 0.343], ["Se", "2e", 0.045, 0.25, 0.825], ["Se", "2e", 0.612, 0.25, 0.831], ["Se", "2e", 0.736, 0.25, 0.447]]}}, "measured": ["Measured at an unlisted temperature: a = 5.410 Å, b = 3.770 Å, c = 9.450 Å and β = 97.50° (Naturwissenschaften 45, 416, 1958; COD 1538873). The relaxed volume is 2.0% larger. In the measured cell, the relaxed fractional coordinates put every atom within 0.02 Å of its measured place."], "notes_on_the_results": {"notes": ["Relaxed ZrSe₃: space group P2_1/m, 8 atoms in the primitive cell, 24.36 Å³ per atom, 5.59 g/cm³", "Neighbours: Zr has 8 Se at 2.73 to 2.89 Å. Se1 has 1 Se at 2.34 Å and 2 Zr at 2.75 Å. Se2 has 1 Se at 2.34 Å and 2 Zr at 2.76 Å. Se3 has 4 Zr (2 at 2.73 and 2 at 2.89 Å). The shortest Zr–Zr distance is 3.77 Å.", "The strongest bonds, judged by their lengths, form layers, and the shortest contact between those is Se–Se at 3.93 Å.", "Formation energy: −1.243 eV per atom, from ω-Zr (space group P6/mmm; r²SCAN+D4 puts this form 13 meV per atom lower than hcp Zr) and trigonal Se (space group P3_121).", "Magnetism: no moments survive from a start with parallel spins.", "Band gap (r²SCAN+D4): 0.70 eV, indirect, from a point near k = (0.1, 0, −0.01) to the zone-boundary point k = (0.5, 0, 0). The least direct gap is 0.98 eV, at the zone-boundary point k = (0.5, 0, 0). Here k is in the reciprocal axes of the conventional cell."]}, "run_times": {"this_calculation": ["r²SCAN+D4 single point, 2 runs (8 atoms): 18 s (256 k-points) and 53 s (48 k-points, spin-polarised) on 4 vCPUs (Intel Xeon).", "r²SCAN+D4 relaxation, 2 runs (8 atoms): 9 s (210 k-points, 4 steps) and 54 s (96 k-points, 8 steps) on 16 vCPUs.", "r²SCAN+D4 single point with band energies (8 atoms, 120 k-points, bands at 191 k-points): 12 s on 16 vCPUs (Intel Xeon).", "r²SCAN+D4 single point with band energies, 3 runs (8 atoms, 120 k-points): from 14 s (bands at 11 k-points) to 41 s (bands at 24 k-points) on 4 vCPUs (Intel Xeon), summing to 88 s.", "Together these used 31 vCPU-minutes."]}}